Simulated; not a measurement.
{"formula": "C4H5N3O5", "space_group": "P-1", "property": "relaxed structure and formation energy", "method": {"name": "r²SCAN+rVV10", "program": "dft", "known_error": "On molecular and organic crystals with hydrogen in our tests, none with a Hubbard U, it put 14 formation energies 0.1 eV per atom below their measured enthalpies, and made volumes 5% too small, on average. Its competing phases and elements may have used any of our builds. Put on one zero, their energies agreed within 0.13 meV per atom in nine of ten, but about one magnetic run in fifty ended in another state."}, "notes": ["The hull is built from a list of measured and predicted phases of these elements, in the same method. Most of those were relaxed by a learned potential and then loosely by DFT, which in a few left the potential's cell as it was.", "The formation energy leaves out zero-point energy, which matters with so much hydrogen, and in our tests those of compounds rich in N–H bonds lay 0.06 to 0.19 eV per atom below their measured enthalpies.", "The cohesive energy is relative to free atoms, and not to free molecules.", "An organic compound can lie far above the hull and still keep, since its bonds change only over high barriers.", "The groups are judged by their atoms' distances, and leave out bonds to metals.", "A label such as C1 counts that element's sites, in the structure's order.", "The formation energy is relative to graphite, H₂ molecules, O₂ molecules and N₂ molecules.", "In a crystal of molecules, the gap in r²SCAN+rVV10 was typically 35 to 45% narrower than by G₀W₀ in our tests."], "values": {"formation_energy_eV_per_atom": -0.512, "energy_above_hull_meV_per_atom": 313, "cohesive_energy_eV_per_atom": 4.7, "band_gap_eV": 2.77, "gap_is_direct": false, "least_direct_gap_eV": 2.83, "density_g_per_cm3": 1.87, "volume_Å3_per_atom": 9.16, "magnetic_order": "none", "covalent_groups_of_non_metals_per_formula_unit": {"C4H3N3O4": 1, "H2O": 1}, "dimensions_of_bonding": 0, "is_polar": false, "nearest_neighbours_Å": {"H–O": 0.97, "H–N": 1.03, "C–H": 1.08, "C–O": 1.22, "O–N": 1.23, "C–N": 1.32}, "neighbours": {"C1 and C2": "2 N at 1.32 to 1.42 Å and 1 C at 1.38 to 1.48 Å", "C3": "1 H at 1.08 Å, 1 N at 1.34 Å and 1 C at 1.38 Å (N–C–C 104°)", "C4": "2 O at 1.22 and 1.30 Å (126° apart) and 1 C at 1.48 Å", "H1": "1 N at 1.03 Å, facing 1 O at 1.77 Å (N–H···O 155°)", "H2": "1 O at 0.98 Å, facing 1 N at 1.86 Å (O–H···N 174°)", "H3": "1 O at 0.97 Å, facing 1 O at 1.90 Å (O–H···O 164°)", "H4": "1 C at 1.08 Å", "H5": "1 O at 1.03 Å, facing 1 O at 1.50 Å (O–H···O 170°)", "O1 and O5": "1 N at 1.23 Å", "O2": "1 C at 1.22 Å", "O3": "2 H at 0.97 and 0.98 Å (106° apart)", "O4": "1 H at 1.03 Å and 1 C at 1.30 Å", "N1": "2 C at 1.32 and 1.35 Å (104° apart)", "N2": "1 H at 1.03 Å and 2 C at 1.34 and 1.36 Å (C–N–C 108°)", "N3": "2 O at 1.23 Å (124° apart) and 1 C at 1.42 Å"}, "lowest_mixture_of_other_formulas": [{"formula": "C3H3O3N3", "space_group": "C2/c", "share_of_atoms": 0.588, "formation_energy_eV_per_atom": -0.711, "structure_is_from": "the Materials Project"}, {"formula": "NH4HCO3", "space_group": "Pccn", "share_of_atoms": 0.294, "formation_energy_eV_per_atom": -0.965, "structure_is_from": "the Materials Project"}, {"formula": "CO2", "space_group": "Pa-3", "share_of_atoms": 0.088, "formation_energy_eV_per_atom": -1.384, "structure_is_from": "the Materials Project"}, {"formula": "C", "share_of_atoms": 0.029}], "energy_above_that_mixture_meV_per_atom": 313}, "measured": ["Measured at 170 K: a = 6.302 Å, b = 6.924 Å, c = 8.233 Å, α = 100.60°, β = 90.86° and γ = 108.10° (Wan et al., Zeitschrift für Kristallographie - New Crystal Structures, 2022; COD 8105202). The relaxed volume is 6.9% smaller. In the measured cell, the relaxed fractional coordinates put every atom but H within 0.12 Å of its measured place, and every H within 0.26 Å. A measured place of H is often rough, above all where it was found with X-rays, which hardly see H and put it too near the atom that it is bonded to.", "Measured: volume 9.84 Å³/atom (170 K, diffraction)."], "structure": {"cell": {"a": 6.172, "b": 6.803, "c": 8.018, "alpha": 100, "beta": 89.7, "gamma": 109.78}, "sites": [["C", "2i", 0.0677, 0.1611, 0.3557], ["C", "2i", 0.1566, 0.0649, 0.8384], ["C", "2i", 0.2534, 0.9081, 0.7951], ["C", "2i", 0.2541, 0.2687, 0.4893], ["H", "2i", 0.1288, 0.627, 0.6146], ["H", "2i", 0.1961, 0.7909, 0.2722], ["H", "2i", 0.2482, 0.5895, 0.1827], ["H", "2i", 0.406, 0.8879, 0.8423], ["H", "2i", 0.5251, 0.2355, 0.5888], ["O", "2i", 0.1284, 0.3684, 0.9914], ["O", "2i", 0.2645, 0.4329, 0.5849], ["O", "2i", 0.2669, 0.6864, 0.2906], ["O", "2i", 0.3952, 0.1637, 0.4941], ["O", "2i", 0.429, 0.2846, 0.0402], ["N", "2i", 0.0416, 0.9784, 0.2545], ["N", "2i", 0.1075, 0.7665, 0.6722], ["N", "2i", 0.244, 0.2511, 0.9639]], "relaxed_in": "r²SCAN+rVV10", "before_relaxation": {"source": "a measured one from the Crystallography Open Database", "space_group": "P-1", "cell": {"a": 6.302, "b": 6.924, "c": 8.233, "alpha": 100.6, "beta": 90.86, "gamma": 108.1}, "sites": [["C", "2i", 0.0642, 0.1561, 0.3547], ["C", "2i", 0.1527, 0.0613, 0.8379], ["C", "2i", 0.245, 0.9057, 0.7997], ["C", "2i", 0.2478, 0.2629, 0.4856], ["H", "2i", 0.1172, 0.6497, 0.6253], ["H", "2i", 0.218, 0.777, 0.268], ["H", "2i", 0.266, 0.602, 0.195], ["H", "2i", 0.3781, 0.8965, 0.8487], ["H", "2i", 0.487, 0.211, 0.576], ["O", "2i", 0.1327, 0.3704, 0.9841], ["O", "2i", 0.2564, 0.4268, 0.5765], ["O", "2i", 0.2819, 0.691, 0.2834], ["O", "2i", 0.3883, 0.1617, 0.4925], ["O", "2i", 0.4143, 0.2728, 0.0448], ["N", "2i", 0.0397, 0.9748, 0.2564], ["N", "2i", 0.1033, 0.768, 0.6764], ["N", "2i", 0.2394, 0.2468, 0.9629]]}}, "notes_on_the_results": {"notes": ["DFT reaches this structure both by itself and after a learned potential has taken the relaxation's first steps. No distortion of lower symmetry was looked for, except any that an order of spins or orbitals brings, so the crystal may be unstable against one.", "Its volume ends 7% smaller than in the measured structure from which it began. The calculation leaves out thermal and zero-point expansion.", "The strongest bonds, judged by their lengths, form separate C₄H₃O₄N₃ and H₂O groups, and the shortest contact between those is H–O at 1.50 Å. Between atoms other than H it is O–O at 2.52 Å.", "Another structure of this formula, a measured one (COD 2207159) in space group Cmc2_1, made of separate C₄H₃O₄N₃ and H₂O groups whose atoms are bonded differently, lies 106 meV per atom below the crystal. That structure has a formation energy of −0.618 eV per atom and 9.2 Å³ per atom, and is listed with 34 atoms in its primitive cell. On its own mesh of k-points, that structure's gap is 2.4 eV in r²SCAN+rVV10.", "The relaxed crystal is itself among the listed phases, and the Materials Project or the COD lists a sample in its space group.", "No moments survive from a start with parallel spins.", "The band gap is indirect, from Γ to the zone-boundary point k = (0.5, −0.5, 0.5). The least direct gap lies at the zone-boundary point k = (0.5, −0.5, 0). Here k is in the reciprocal axes of the conventional cell."]}, "run_times": {"relaxation_and_ground_state": ["The learned potential PET-MAD, first guess at the structure, which DFT may not use (34 atoms): 20 s on 4 vCPUs (AMD EPYC).", "r²SCAN+rVV10 single point, 2 runs (34 atoms, 36 k-points, spin-polarised): 13 to 20 s each on 16 vCPUs (Intel Xeon).", "r²SCAN+rVV10 relaxation, 5 runs (34 atoms): from 8 s (120 k-points, 2 steps) to 24 s (36 k-points, 13 steps) on 16 vCPUs, summing to 78 s.", "r²SCAN+rVV10 single point with band energies, 2 runs (34 atoms, 36 k-points): 11 s (bands at 37 k-points) and 14 s (bands at 125 k-points) on 16 vCPUs (Intel Xeon).", "Together these used 38 vCPU-minutes."]}}